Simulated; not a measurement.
{"formula": "ScMgPd2Al2", "space_group": "P-3m1", "property": "plasma frequency and Fermi velocity", "method": {"name": "r²SCAN", "program": "The DFT code and BoltzTraP2 26.3.1", "known_error": "In our tests on 28 metals, its plasma frequencies missed the measured ones by 13% in the median and were mostly too high, most of all in the magnets Fe and FeSn, at 1.7 and 2.6 times the measured."}, "notes": ["BoltzTraP2 interpolated the bands from 1676 irreducible k-points. The sums over the Fermi surface are at 300 K, without spin–orbit coupling. The plasma frequency is Drude's, unscreened. All electrons are taken to have one mean free path λ, which isn't calculated. Correlations that make electrons heavier are left out."], "values": {"plasma_frequency_eV": 5.82, "rms_fermi_velocity_1e5_m_per_s": 6.81, "resistivity_times_mean_free_path_1e-16_ohm_m2": 10.3, "lowest_plasma_frequency_eV": 5.78, "highest_plasma_frequency_eV": 5.84, "resistivity_times_mean_free_path_along_best_axis_1e-16_ohm_m2": 10.2, "resistivity_times_mean_free_path_along_worst_axis_1e-16_ohm_m2": 10.7}, "structure": {"cell": {"a": 4.409, "c": 5.989}, "sites": [["Sc", "1a", 0, 0, 0], ["Mg", "1b", 0, 0, 0.5], ["Pd", "2d", "1/3", "2/3", 0.2622], ["Al", "2d", "1/3", "2/3", 0.7312]], "relaxed_in": "r²SCAN", "starting_structure": "a calculated one from the Alexandria database"}, "ground_state": {"method": "r²SCAN", "program": "dft", "energy_above_hull_meV_per_atom": 82, "magnetic_order": "none"}, "notes_on_the_results": {"notes": ["The plasma frequency is 5.84 eV in the ab plane and 5.78 along c, with a root mean square of 5.82. On their own k-mesh, these sums have 0.47 states per eV and atom at the Fermi level.", "The resistivity times λ is 10.2 × 10⁻¹⁶ Ω m² in the ab plane and 10.7 along c, with a harmonic mean of 10.3."]}, "run_times": {"this_property": ["r²SCAN single point with band energies, 5 runs (6 atoms, 525 k-points): from 12 s (bands at 320 k-points) to 29 s (bands at 231 k-points) on 4 vCPUs, summing to 94 s.", "r²SCAN single point with band energies, 2 runs (6 atoms, 525 k-points): 8 s (bands at 606 k-points) and 14 s (bands at 1,676 k-points) on 16 vCPUs (AMD EPYC).", "BoltzTraP2, band interpolation and Boltzmann transport, 4 runs (6 atoms, 6 bands): from 11 s (98 irreducible k-points) to 35 s (1,676 irreducible k-points) on 4 vCPUs (AMD EPYC), summing to 75 s.", "Together these used 17 vCPU-minutes."]}}